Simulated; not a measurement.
{"formula": "BaSr4Ag", "space_group": "P2_1/m", "property": "Bader charges", "method": {"name": "r²SCAN, with Bader's analysis of the density", "program": "our DFT code", "known_error": "In our tests on over 100 crystals, our DFT code's and VASP's mean charges of an element differed by 0.01 e in the median, and by about 0.3 e at most, in perchlorates, where our DFT code's match a calculation with all the electrons."}, "notes": ["Sites are numbered by element in the order of the structure's list, and are given only where an element's atoms differ by 0.05 e or more.", "A Bader charge is not an oxidation state: in a salt it's usually smaller, and in an alloy it also counts how the atoms share the space.", "Our own script averages the atoms' charges, and gives any maximum of the density on a bond between two like atoms of a non-metal or metalloid to those atoms.", "Electrons between the atoms, as in an electride, count as an atom's unless the density has a maximum there."], "caution": "The crystal's structure or ground state is in some doubt; see the notes after the results.", "values": {"mean_charges_e": {"Ba": 0.59, "Sr": 0.44, "Ag": -2.34}, "charges_of_unlike_sites_e": {"Sr1": 0.76, "Sr2": -0.14, "Sr3": 0.56}, "mean_basin_volumes_Å3": {"Ba": 54.1, "Sr": 47.8, "Ag": 62.8}}, "structure": {"cell": {"a": 6.844, "b": 8.313, "c": 11.014, "beta": 100.57}, "sites": [["Ba", "2e", 0.2247, 0.25, 0.4447], ["Sr", "2e", 0.1204, 0.25, 0.055], ["Sr", "2e", 0.8028, 0.25, 0.6988], ["Sr", "4f", 0.3471, 0.5108, 0.797], ["Ag", "2e", 0.6321, 0.25, 0.9641]], "relaxed_in": "r²SCAN", "starting_structure": "a calculated one from the Alexandria database"}, "ground_state": {"method": "r²SCAN", "program": "our DFT code", "energy_above_hull_meV_per_atom": 64, "magnetic_order": "none", "kind_of_order_is_decided_in_this_method": false}, "notes_on_the_results": {"notes": ["The remaining notes are on the crystal's structure and ground state.", "A rougher run with a net moment of 2 μB held in the primitive cell lay 15.1 meV per atom lower, so a state with moments probably lies lower."]}, "run_times": {"this_property": ["Our DFT code, r²SCAN single point with Bader charges (12 atoms, 144 k-points): 24 s on 16 vCPUs (AMD EPYC)."]}}